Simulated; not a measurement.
{"formula": "Ir2In2Ga", "space_group": "Ibam", "property": "plasma frequency and Fermi velocity", "method": {"name": "r²SCAN", "program": "The DFT code and BoltzTraP2 26.3.1", "known_error": "In our tests on 28 metals, its plasma frequencies missed the measured ones by 13% in the median and were mostly too high, most of all in the magnets Fe and FeSn, at 1.7 and 2.6 times the measured."}, "notes": ["BoltzTraP2 interpolated the bands from 560 irreducible k-points. The sums over the Fermi surface are at 300 K, without spin–orbit coupling. The plasma frequency is Drude's, unscreened. All electrons are taken to have one mean free path λ, which isn't calculated. Correlations that make electrons heavier are left out."], "caution": "The crystal's structure or ground state is in some doubt; see the notes after the results.", "structure": {"cell": {"a": 6.779, "b": 10.612, "c": 5.028}, "sites": [["Ir", "8j", 0.1973, 0.4281, 0], ["In", "8j", 0.1576, 0.6916, 0], ["Ga", "4a", 0, 0, 0.25]], "relaxed_in": "r²SCAN", "starting_structure": "a calculated one from the Alexandria database"}, "values": {"plasma_frequency_eV": 3.77, "rms_fermi_velocity_1e5_m_per_s": 5.09, "resistivity_times_mean_free_path_1e-16_ohm_m2": 19.0, "lowest_plasma_frequency_eV": 2.85, "highest_plasma_frequency_eV": 5.09, "resistivity_times_mean_free_path_along_best_axis_1e-16_ohm_m2": 10.3, "resistivity_times_mean_free_path_along_worst_axis_1e-16_ohm_m2": 33.4}, "ground_state": {"method": "r²SCAN", "program": "dft", "energy_above_hull_meV_per_atom": 89, "magnetic_order": "none"}, "notes_on_the_results": {"notes": ["The plasma frequency is 5.09 eV along c, 2.92 along b and 2.85 along a, with a root mean square of 3.77. On their own k-mesh, these sums have 0.38 states per eV and atom at the Fermi level.", "The resistivity times λ is 10.3 × 10⁻¹⁶ Ω m² along c, 32.0 along b and 33.4 along a, with a harmonic mean of 19.0.", "The remaining notes are on the crystal's structure and ground state.", "The crystal lies 89 meV per atom above another structure of this formula, one from Alexandria in space group Immm."]}, "run_times": {"this_property": ["r²SCAN single point with band energies, 5 runs (10 atoms, 240 k-points): from 11 s (bands at 84 k-points) to 32 s (bands at 560 k-points) on 16 vCPUs (Intel Xeon), summing to 1.8 min.", "BoltzTraP2, band interpolation and Boltzmann transport, 3 runs (10 atoms, 6 bands): from 5 s (84 irreducible k-points) to 8 s (560 irreducible k-points) on 4 vCPUs (Intel Xeon), summing to 20 s.", "Together these used 30 vCPU-minutes."]}}